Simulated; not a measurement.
{"film": "Mo5Si3", "face": "Mo₅Si₃(110)", "precursor": "Mo(C6H6)2", "co_reactants": ["Si3H8"], "abbreviations": {"C6H6": "benzene, C6H6"}, "about": "A calculated cycle of thermal atomic layer deposition (ALD), in growth on one face of the film itself, so it says nothing of nucleation on another material. Its values are calculated, and use a measurement only where they say so. The precursor and the process may never have been tried, and volatility wasn't calculated. * marks an adsorbed species, (g) a gas and (s) a solid. Formulas show which atoms are joined, and no multiple bonds.", "caveat": "In rev-vdW-DF2's tests of this slab with Cl, CO and an adatom, a finer k-mesh than the energies' moved an energy of adsorption by up to 0.01 eV (0.7%), a wider cell (where the site was the same) by 0.010 eV (0.5%), and more held layers by 0.11 eV (5.8%), where the percentages are of those energies' mean size.", "series": ["Thermal ALD on Mo₅Si₃(110) with Si3H8, in which the metal's precursor changes", "Thermal ALD on Mo₅Si₃(110) from Mo(C6H6)2, in which the co-reactant changes", "Thermal ALD from Mo(C6H6)2 and Si3H8, in which the film or its face changes"], "conditions": "Mo(C6H6)2 at 10 Pa for 2 s, then Si3H8 at 100 Pa for 10 s, each followed by 5 s in vacuum.", "method": {"slab": "The slab was cut from the crystal at rev-vdW-DF2's lattice (a = 9.661, c = 4.905 Å), and is 6.8 Å thick, with its lowest 39% of atoms held and Si outermost. In rev-vdW-DF2 it had the lowest surface energy of 18 endings of 3 low-index faces that aren't polar, each in its smallest cell, at chemical potentials midway between those of the film's equilibria with its two neighbouring solids.", "dft": "Plane-wave PAW DFT in our DFT code. Each adsorbed fragment and each step was calculated alone on a slab about 11 to 14 Å wide. Learned potentials proposed poses and paths, and rev-vdW-DF2 gave the structures and the adsorbates' harmonic vibrations. r²SCAN+rVV10, optB88-vdW and RPBE are single points on those. optB88-vdW is close kin to rev-vdW-DF2, so their agreement shows little. RPBE has no dispersion, and can leave a molecule unbound on those structures, which acts as a false barrier to its landing, so its kinetics means little for bulky precursors.", "network": "The steps were listed by rule: the loss of each ligand, the scissions of small fragments, chosen transfers of H and of ligands, and the ways to volatile products. A step outside that list may be faster. A metal complex or silane that any of our cycles doses is taken only in the pose in which it lands, even where a step makes it on the face. Some have a form that is lower by 0.2 to about 2 eV, so such a step can be far too slow. A larger ligand breaks down only by the one or two routes that a rough search with the learned potential PET-MAD found easiest, and takes H in one order. That choice matters: for one Ru precursor, adding other cycles' carbon fragments cut the growth 7 to 600 times, and the precursor's own deposition thousands of times.", "rates": "Harmonic transition-state theory, on the adsorbates' own modes less a saddle's lowest, with those under 50 cm⁻¹ raised to that, and ideal gases with their full entropy. There's no tunnelling, and equivalent paths count once. Diffusion and a molecule's landing in its adsorbed state are assumed to have no barrier. An atom joins or leaves a solid, with no barrier, as a bare adatom. On a flat face a lone one usually lies well above the solid, so the last ligand may leave more easily at a real step or island. A metal atom can also do so with one of the face's O, as at a kink, and in a further run with one halogen. Either can give etching, which may or may not be real. Where DFT's layers of a compound film's own elements, or of Al or Zn, gather into islands, atoms also pass straight between those and the solids, which can speed etching as well as growth, though a step's values are a lone adatom's. Other atoms first have to leave theirs.", "simulation": "Our own mean-field rate equations, with 15 sites a nm² and nothing fitted to measurements, ran from the clean face for up to 100 cycles. Residues can go on building up for thousands, so even a growth that isn't marked as still changing may later fall, or stop. By-products never return, one with a metal, Si or B but no C or H leaves no faster than its vapour pressure in that functional allows (where it isn't also a reactant, and the calculated solids and 100 Pa of O2 can make it up; RPBE's is often many powers of ten above the others', and can give false etching), and the face keeps its structure. In a cycle, residues stay on top and block the face, and a solid that their chemical potentials favour is only noted. The precursor was also run by itself, on the steps that all its cycles on this face share, and once more with its metal's carbides, nitrides, oxides and phosphides free to grow and one atomic layer of the film within reach. Any carbon of its own can also become graphite, with no barrier, in a third such run, and in no other. In those three its own O, and its N except on a nitride, are crowded as its other fragments are. No other solid has a surface of its own, so the model can miss the growth of an oxide that ends a real window. The cycles ended sooner only where they repeated exactly, or were very slow to integrate. Any others are marked as still changing if their deposit varied by over 5% plus 0.005 atoms a nm² in the last 30, unless they swing. A swing's mean can depend on the time steps. The metal and each calculated compound of the film's two elements can grow, with no barrier to nucleation or to mixing, though a bare metal atom reaches a compound only through its pure solid, and one atomic layer of the earlier film can react in each cycle, or in the whole of a reactant's run by itself. Many windows rest on that depth. Si or B that nothing takes up stays adsorbed, so its dose limits itself by assumption. Bare foreign adatoms that are under 1e-20 a site name no solid, unless the face also holds islands of them, or bare carbon chains.", "crowding": "A fragment's binding weakens as in DFT's layers of it, or of one with the same two or more atoms other than H, and steeply beyond the densest, which a small cell can make too sharp for a large ligand. Any other, and NH3, is raised by the layer's spreading pressure times its van der Waals footprint, and if it's volatile by at most its binding. Any attraction in DFT's layers is left out, unless single atoms gather into islands. A gas with a calculated vapour pressure counts as volatile above 1e-4 Pa, a sharp switch that can itself start or stop the growth. Only this cycle's own layers lend their curves, so another cycle on this face may crowd the same fragment differently. A molecule that may lie on top of the layer takes almost no room, so one that evaporates slowly can pile up past a layer. A metal complex's saddle is raised as its reactants are, and any other by the mean of its two sides. There are no hydrogen bonds between unlike species, so NH3 and H2O are hindered too much. In 5678 of our rev-vdW-DF2 calculations of a fragment or a saddle in a layer of another, made after this rule was chosen, the mean rise was 0.52 eV, and 0.80 eV by this rule, whose mean error was 0.50 eV (77% of the rises' mean size). 40% of those layers were of O, CO, Cl or F, and 75% on pure metals. A full layer can jam, since a step's products need their whole size in it, which can give a false lack of growth. Growth can be very sensitive to those sizes: making one residue 7% smaller cut one cycle's a hundredfold, and giving fragments that differ only in H their own sizes, in place of one, moved some onsets by over 200 K, in several functionals alike. The model also assumes that H crowds only H, that bare metal atoms crowd only each other, that a co-reactant's own O, N, halogen, Si, B, Al or Zn species crowd only each other (but for O beside a halide or oxide precursor), and that all the rest crowd each other. In DFT's layers those groups do crowd each other. The assumption stands in for a real layer's defects and for reactions on top of it, so the groups' amounts can add up to more than a real face holds. One further run has a single group. Where a layer was calculated in two cells, and its lone fragment binds more strongly in the wider one than in the narrower, that gain is left out, as is any smaller repulsion."}, "checks_against_measurements": ["This model missed our pass mark against published processes (70% of each outcome right, and temperatures within 50 K, better than guessing their median and 75% in order). So did an earlier version, whose cases guided its changes. It ran at its own doses, on flat faces, and is fitted to no case, but wasn't built blind to any. Growth counted, self-limited or not, at any temperature that the paper tried, unless one foreign solid stayed favoured. The figures are rev-vdW-DF2's. Its new cases are too few for a pass. Of 6 processes that grew the metal, it grew it in 3, but all of those are just old cases with one more dose. In 6 that grew an oxide or a nitride, it grew no metal, but nothing else either. For 7 precursors, its temperatures of decomposition were a mean 219 K from the published ones (42% of the absolute temperature; +162 K with its sign), or 120 K (23%; +40 K) if their carbon can become graphite, against 85 K for guessing their median. Many of the published ones are only upper bounds, and one is disputed. On the old cases, which are no test of the changes, it grew the metal in 19 of the 24 that did (RPBE in 4, and rev-vdW-DF2 in 2 if every adsorbate crowds every other), and wrongly in 3 of the 11 that didn't. It was off by 78 K (16%; +58 K) in 18 lowest reported temperatures of growth, against 47 K for guessing, and by 267 K (50%; +255 K) in 8 of decomposition, or 126 K (24%; +37 K) with graphite, against 86 K. Temperatures outside 50 to 650 °C count as those ends, and without graphite 9 of the 15 precursors didn't decompose below 650 °C. Most of the processes that grew the metal burn the ligands of Ru, Rh or Ir, and none confirms the model's growth from a chloride, or of a silicide or an aluminide.", "The model also missed our pass mark on published processes for Co, Cu, Ni, Pt, W and four nitrides, with no silicide or aluminide among them. They were listed beforehand, but the model was then changed after runs on closely related cycles, and a few weren't calculated. In rev-vdW-DF2 it grew the metal in 13 of 15 that did (7 if every adsorbate crowds every other, and 4 in RPBE), though two of those were only a Cu precursor's own decomposition. The count stayed at 13 until more of nitrogen's steps were added, which made it 14, but that came after these results had been seen, so the gain is no test. It grew the metal in just 2 of 12 more that had been set aside as poorer tests. It grew a conducting nitride in 2 of 10 that did, and only from 450 °C. Of 28 that gave an oxide, another nitride or nothing, it wrongly grew the conductor in 11 (4 with that crowding), and nothing in 14. With O₂ or O₃ as the only co-reactant, all 12 processes of Co, Cu, Ni and W really gave oxides, but it gave the metal in 7. It was off by a mean 122 K (23% of the absolute temperature; +89 K with its sign) in 11 lowest reported temperatures of growth, most of all on the nitrides, against 79 K for guessing their median. In 11 temperatures of decomposition, many only bounds and none on Cu or Ni, it was off by 264 K (51%; +264 K), or 135 K (26%; +84 K) with graphite, against 66 K. Those figures count as 650 °C the 2 that didn't grow below that, and the 7 that didn't decompose (1 with graphite).", "Against the tabulated enthalpies of 26 whole reactions of 12 precursors (halides, carbonyls and RuO₄), for each molecule of precursor, the mean absolute error was 1.57 eV (47% of the mean size) in rev-vdW-DF2, 1.59 (47%) in r²SCAN+rVV10, 1.94 (57%) in optB88-vdW and 1.76 (52%) in RPBE. Every one was too far uphill in every method, so the methods' spread doesn't show this error. VASP repeated three of them in all but RPBE, and was a further 0.05 to 0.36 eV uphill (2% to 13% of the error). In rev-vdW-DF2, 93 differences between them of over 0.3 eV (5.1 on average) were 15% off, and 95% had the right sign. So rev-vdW-DF2 missed our pass mark (0.5 eV and 15%). For 3 that burn two precursors' ligands, the mean absolute error was 5.53 eV (8.9% of the mean size) in rev-vdW-DF2, 4.46 (7.1%) in r²SCAN+rVV10, 5.67 (9.1%) in optB88-vdW and 4.88 (7.8%) in RPBE. So rev-vdW-DF2 missed our pass mark (the same).", "Against 15 barriers of small molecules on Ru, Rh, Ir and NiAl, derived from measurements (three are those of functionals that match molecular beams, one of them RPBE), the mean absolute error was 0.41 eV (46% of the mean size) in rev-vdW-DF2, 0.50 (55%) in r²SCAN+rVV10, 0.35 (39%) in optB88-vdW and 0.16 (18%) in RPBE. On average rev-vdW-DF2 put the 7 from the gas 0.56 eV (77%) too low, the 5 splittings on the surface 0.29 eV (31%) too low and the 3 recombinations 0.28 eV (22%) too high. In rev-vdW-DF2, 29 differences between them of over 0.2 eV (0.87 on average) were 58% off, and 86% had the right sign. So rev-vdW-DF2 missed our pass mark (0.2 eV and 25%, with differences under 50% off and 85% right in sign). RPBE met it. Trends between faces are barely tested. No measured case had a halogen, a precursor or a large ligand, or was on Mo or a silicide.", "Against 9 binding energies of H, O and small molecules on Ru, Rh and Ir, derived from measurements, the mean absolute error was 0.33 eV (29% of the mean size) in rev-vdW-DF2, 0.49 (43%) in r²SCAN+rVV10, 0.33 (29%) in optB88-vdW and 0.29 (25%) in RPBE. In rev-vdW-DF2, all of them were too strong. RPBE's error is mostly that of NH₃ and two alkanes, which it binds too weakly or not at all. In rev-vdW-DF2, 7 differences between them of over 0.2 eV (0.61 on average) were 25% off, and 100% had the right sign. So rev-vdW-DF2 missed our pass mark (0.2 eV and 25%, with differences under 50% off and 85% right in sign). Trends between faces are barely tested. No measured case had a halogen, a precursor or a large ligand, or was on Mo or a compound."], "this_network": {"fragments": 51, "steps": {"with a saddle": 58, "with no saddle on their lowest proposed path": 2, "with an estimated top": 4}, "layers": 11}, "how_steps_are_given": "Each functional's list is the reaction energy and the barrier (electronic, in eV), and log10 of the rate constant per second at 200, 300 and 400 °C. All are for the bare face, and count from reactants that lie apart, so crowding changes them. A rate is the constant times each reactant's coverage, and a landing's is for one site at its dose's pressure. The bonds and the prefactor are rev-vdW-DF2's, and the prefactor goes with the electronic barrier at 300 °C. The lists of fastest steps rank only scissions, chosen transfers and desorption, and not additions or most other reverse steps, which may be faster.", "cycle": {"simulation": "rev-vdW-DF2's at 400 °C", "outcome": "no growth of Mo5Si3, with solid SiC favoured", "route": "A closed route for one unit of film, which doesn't run at any useful rate. It's pieced together from the commonest steps in any of that simulation's cycles, with a preference for taking up a co-reactant and for ordinary by-products.", "net": {"reaction": "5 Mo(C6H6)2(g) + Si3H8(g) → Mo5Si3(s) + 10 C6H6(g) + 4 H2(g)", "electronic energy, and free energy at 200, 300 and 400 °C with each gas at 1 bar, in eV": {"rev-vdW-DF2": [-11.18, -16.45, -17.52, -18.58], "r²SCAN+rVV10": [-11.3, -16.57, -17.64, -18.7], "optB88-vdW": [-11.07, -16.34, -17.41, -18.47], "RPBE": [-12.44, -17.71, -18.78, -19.84]}, "agreement": "The functionals agree on the sign at 300 °C, where they differ by up to 1.37 eV, or 8% of its mean size.", "by_other_methods": {"about": "Enthalpy at 298 K, partly from measurement. The gases and the solid's free atoms are in each method, in Gaussians, with rev-vdW-DF2's vibrations. The atoms condense by their elements' measured enthalpies of sublimation (CRC Handbook, 2000), and a compound forms from its elements in rev-vdW-DF2. It has no spin–orbit coupling, whose lowering of a heavy atom would put deposition further downhill. No rate or simulation uses it. Against the tabulated enthalpies of 12 reductions of gaseous halides and oxides by H₂, the mean absolute error was 0.46 eV (20% of the mean size) in ωB97M-V, 0.55 (23%) in ωB97M(2) and 0.35 (15%) in CCSD(T). So ωB97M-V missed our pass mark (0.5 eV and 15%). On the 26 reactions by which the slabs' methods were checked, the mean absolute error was 0.72 eV (21% of the mean size) in ωB97M-V, 0.85 (25%) in ωB97M(2) and 0.32 (9.4%) in CCSD(T). On the 3 that burn ligands, the mean absolute error was 1.68 eV (2.7% of the mean size) in ωB97M-V, 1.68 (2.7%) in ωB97M(2) and 0.32 (2.1%) in CCSD(T) (on the 1 that gave a value). No scored case had Rh or Ir.", "enthalpy_at_25_°C_eV": {"CCSD(T)": -12.37, "ωB97M-V": -14.65, "ωB97M(2)": -10.36}}}, "doses": [{"dose": "Mo(C6H6)2", "sum": "5 Mo(C6H6)2(g) + 2 Mo(cyclo[CCHCHCHCHCH])* + 3 Si* → Mo5Si3(s) + 2 Mo(C6H6)* + 5 C6H6(g) + 5 cyclo[CCCHCHCHCH]* + 4 H2(g)", "steps": [{"step": "Mo(C6H6)2(g) → Mo(C6H6)2*", "times": "5", "rev-vdW-DF2": [-1.07, 0.0, 3.7, 3.7, 3.6], "r²SCAN+rVV10": [-1.21, 0.0, 3.7, 3.7, 3.6], "optB88-vdW": [-1.2, 0.0, 3.7, 3.7, 3.6], "RPBE": [-0.16, 0.0, 1.2, 1.1, 1.2]}, {"step": "Mo(C6H6)2* → Mo(cyclo[CCHCHCHCHCH])(C6H6)* + H*", "times": "5", "rev-vdW-DF2": [-1.98, 0.72, 6.5, 7.6, 8.3], "r²SCAN+rVV10": [-2.07, 0.8, 5.7, 6.8, 7.7], "optB88-vdW": [-1.93, 0.85, 5.1, 6.4, 7.3], "RPBE": [-1.09, 1.42, -0.9, 1.4, 3.1], "bonds_at_the_saddle": "C–H 1.62 Å", "log10_prefactor": 13.9}, {"step": "Mo(cyclo[CCHCHCHCHCH])(C6H6)* → Mo(C6H6)* + cyclo[CCHCHCHCHCH]*", "times": "5", "rev-vdW-DF2": [-0.61, 0.69, 5.5, 6.7, 7.6], "r²SCAN+rVV10": [-0.64, 0.78, 4.6, 6.0, 7.0], "optB88-vdW": [-0.58, 0.74, 4.9, 6.3, 7.2], "RPBE": [-0.71, 0.98, 2.4, 4.2, 5.4], "bonds_at_the_saddle": "Mo–C 2.70 Å", "log10_prefactor": 12.8}, {"step": "cyclo[CCHCHCHCHCH]* → cyclo[CCCHCHCHCH]* + H*", "times": "5", "rev-vdW-DF2": [-0.53, 0.77, 5.6, 6.8, 7.7], "r²SCAN+rVV10": [-0.67, 0.8, 5.3, 6.6, 7.5], "optB88-vdW": [-0.5, 0.88, 4.5, 5.9, 6.9], "RPBE": [-0.46, 1.06, 2.6, 4.3, 5.5], "bonds_at_the_saddle": "C–H 1.56 Å", "log10_prefactor": 13.6}, {"step": "Mo(cyclo[CCHCHCHCHCH])* + H* → Mo(C6H6)*", "times": "2", "rev-vdW-DF2": [-0.69, 0.93, 3.2, 4.9, 6.1], "r²SCAN+rVV10": [-0.72, 1.0, 2.4, 4.3, 5.6], "optB88-vdW": [-0.75, 0.98, 2.7, 4.5, 5.8], "RPBE": [-0.97, 0.84, 4.1, 5.7, 6.8], "bonds_at_the_saddle": "C–H 1.54 Å", "log10_prefactor": 13.1}, {"step": "Mo(C6H6)* → Mo* + C6H6*", "times": "5", "note": "Its top isn't a converged saddle, but is held where a learned potential's was.", "rev-vdW-DF2": [2.45, 2.54, -13.1, -8.5, -5.4], "r²SCAN+rVV10": [2.55, 2.65, -14.1, -9.4, -6.1], "optB88-vdW": [2.47, 2.47, -13.2, -8.7, -5.5], "RPBE": [2.66, 2.66, -15.3, -10.4, -6.9], "log10_prefactor": 13.8}, {"step": "C6H6* → C6H6(g)", "times": "5", "rev-vdW-DF2": [0.53, 0.53, 11.9, 12.8, 13.1], "r²SCAN+rVV10": [0.62, 0.62, 10.9, 12.0, 12.8], "optB88-vdW": [0.42, 0.42, 13.0, 13.1, 13.1], "RPBE": [-0.87, 0.0, 13.0, 13.1, 13.1], "log10_prefactor": 17.5}, {"step": "2 H* → H2*", "times": "4", "note": "Its top is the highest of several saddles.", "rev-vdW-DF2": [1.01, 1.18, 2.1, 4.3, 6.0], "r²SCAN+rVV10": [1.17, 1.29, 0.9, 3.4, 5.2], "optB88-vdW": [0.96, 1.14, 2.5, 4.7, 6.3], "RPBE": [0.86, 1.11, 2.8, 5.0, 6.5], "bonds_at_the_saddle": "H–H 0.76 Å", "log10_prefactor": 14.8}, {"step": "H2* → H2(g)", "times": "4", "rev-vdW-DF2": [0.06, 0.06, 11.4, 11.4, 11.3], "r²SCAN+rVV10": [0.05, 0.05, 11.5, 11.4, 11.4], "optB88-vdW": [0.07, 0.07, 11.3, 11.2, 11.2], "RPBE": [-0.01, 0.0, 12.2, 12.0, 11.8], "log10_prefactor": 11.9}, {"step": "Mo* → Mo(s)", "times": "5", "reaction_energy_eV": {"rev-vdW-DF2": -1.62, "r²SCAN+rVV10": -1.6, "optB88-vdW": -1.6, "RPBE": -1.41}}, {"step": "3 Mo(s) + Si* → Mo3Si(s)", "times": "5/3", "reaction_energy_eV": {"rev-vdW-DF2": -1.43, "r²SCAN+rVV10": -1.61, "optB88-vdW": -1.33, "RPBE": -1.43}}, {"step": "5/4 Mo3Si(s) + Si* → 3/4 Mo5Si3(s)", "times": "4/3", "reaction_energy_eV": {"rev-vdW-DF2": -0.93, "r²SCAN+rVV10": -1.01, "optB88-vdW": -0.9, "RPBE": -0.94}}]}, {"dose": "Si3H8", "sum": "2 Mo(C6H6)* + 5 cyclo[CCCHCHCHCH]* + Si3H8(g) → 2 Mo(cyclo[CCHCHCHCHCH])* + 5 C6H6(g) + 3 Si*", "steps": [{"step": "Mo(C6H6)* → Mo(cyclo[CCHCHCHCHCH])* + H*", "times": "2", "rev-vdW-DF2": [0.69, 1.62, -3.3, -0.5, 1.4], "r²SCAN+rVV10": [0.72, 1.72, -4.4, -1.4, 0.6], "optB88-vdW": [0.75, 1.73, -4.5, -1.5, 0.5], "RPBE": [0.97, 1.81, -5.3, -2.2, -0.1], "bonds_at_the_saddle": "C–H 1.54 Å", "log10_prefactor": 13.7}, {"step": "Si3H8(g) → SiH2SiH2SiH2* + 2 H*", "note": "No minimum was found for Si3H8*, whose pieces stand for it.", "rev-vdW-DF2": [-3.7, 0.0, 4.9, 4.9, 4.8], "r²SCAN+rVV10": [-3.93, 0.0, 4.9, 4.9, 4.8], "optB88-vdW": [-3.52, 0.0, 4.9, 4.9, 4.8], "RPBE": [-2.33, 0.0, 4.9, 4.9, 4.8]}, {"step": "SiH2SiH2SiH2* → SiH2SiH2* + SiH2*", "rev-vdW-DF2": [0.22, 0.85, 3.9, 5.5, 6.5], "r²SCAN+rVV10": [0.21, 0.76, 4.9, 6.2, 7.2], "optB88-vdW": [0.24, 1.05, 1.7, 3.7, 5.0], "RPBE": [0.21, 0.92, 3.2, 4.9, 6.0], "bonds_at_the_saddle": "Si–Si 2.85 Å", "log10_prefactor": 12.9}, {"step": "SiH2SiH2* → 2 SiH2*", "rev-vdW-DF2": [-0.08, 0.25, 10.2, 10.6, 10.9], "r²SCAN+rVV10": [-0.02, 0.22, 10.5, 10.8, 11.1], "optB88-vdW": [-0.13, 0.37, 8.9, 9.5, 9.9], "RPBE": [-0.04, 0.36, 9.0, 9.6, 10.0], "bonds_at_the_saddle": "Si–Si 2.94 Å", "log10_prefactor": 12.8}, {"step": "SiH2* → SiH* + H*", "times": "3", "rev-vdW-DF2": [-0.3, 0.32, 9.5, 10.0, 10.4], "r²SCAN+rVV10": [-0.38, 0.19, 10.9, 11.2, 11.4], "optB88-vdW": [-0.24, 0.39, 8.8, 9.4, 9.9], "RPBE": [-0.25, 0.24, 10.3, 10.7, 10.9], "bonds_at_the_saddle": "Si–H 1.88 Å", "log10_prefactor": 12.8}, {"step": "SiH* → Si* + H*", "times": "3", "rev-vdW-DF2": [0.0, 0.35, 9.8, 10.4, 10.8], "r²SCAN+rVV10": [0.0, 0.4, 9.2, 9.9, 10.4], "optB88-vdW": [0.08, 0.36, 9.7, 10.3, 10.7], "RPBE": [-0.04, 0.26, 10.7, 11.2, 11.5], "bonds_at_the_saddle": "Si–H 2.01 Å", "log10_prefactor": 13.5}, {"step": "cyclo[CCCHCHCHCH]* + H* → cyclo[CCHCHCHCHCH]*", "times": "5", "rev-vdW-DF2": [0.53, 1.3, -0.6, 1.8, 3.5], "r²SCAN+rVV10": [0.67, 1.48, -2.4, 0.3, 2.2], "optB88-vdW": [0.5, 1.38, -1.3, 1.2, 3.0], "RPBE": [0.46, 1.52, -2.9, -0.1, 1.9], "bonds_at_the_saddle": "C–H 1.56 Å", "log10_prefactor": 13.3}, {"step": "cyclo[CCHCHCHCHCH]* + H* → C6H6*", "times": "5", "rev-vdW-DF2": [0.29, 0.98, 2.6, 4.4, 5.7], "r²SCAN+rVV10": [0.28, 1.05, 1.9, 3.8, 5.1], "optB88-vdW": [0.43, 1.05, 1.9, 3.8, 5.1], "RPBE": [0.61, 1.09, 1.5, 3.4, 4.9], "bonds_at_the_saddle": "C–H 1.64 Å", "log10_prefactor": 13.0}, {"step": "C6H6* → C6H6(g)", "times": "5", "values": "as above"}]}]}, "competing_reactions": {"fastest_steps_of_each_reactant_and_ligand": {"Mo(C6H6)2*": [{"step": "Mo(C6H6)2* → Mo(C6H6)2(g)", "rev-vdW-DF2": [1.07, 1.07, 5.8, 7.6, 8.8], "r²SCAN+rVV10": [1.21, 1.21, 4.3, 6.3, 7.7], "optB88-vdW": [1.2, 1.2, 4.4, 6.4, 7.8], "RPBE": [0.16, 0.16, 13.0, 13.1, 13.1], "log10_prefactor": 17.0}, {"step": "Mo(C6H6)2* → Mo(cyclo[CCHCHCHCHCH])(C6H6)* + H*", "values": "as above"}, {"step": "Mo(C6H6)2* → Mo(C6H6)* + C6H6*", "note": "Its top isn't a converged saddle, but is held where a learned potential's was.", "rev-vdW-DF2": [-2.3, -9.4, -5.4, -2.6], "r²SCAN+rVV10": [-2.44, 2.39, -10.9, -6.6, -3.6], "optB88-vdW": [-2.07, 2.28, -9.7, -5.6, -2.8], "RPBE": [-1.19, 2.82, -15.5, -10.4, -6.9], "log10_prefactor": 14.4}], "C6H6*": [{"step": "C6H6* → C6H6(g)", "values": "as above"}, {"step": "C6H6* → cyclo[CCHCHCHCHCH]* + H*", "rev-vdW-DF2": [-0.29, 0.69, 7.8, 9.0, 9.8], "r²SCAN+rVV10": [-0.28, 0.77, 6.9, 8.2, 9.2], "optB88-vdW": [-0.43, 0.61, 8.6, 9.6, 10.4], "RPBE": [-0.61, 0.48, 10.0, 10.8, 11.4], "bonds_at_the_saddle": "C–H 1.64 Å", "log10_prefactor": 15.0}]}, "the_precursor_alone": {"about": "One dose and purge of the precursor on the clean face at 400 °C, in rev-vdW-DF2's simulation.", "gases_given_off_less_taken_up_per_nm2": {"H2(g)": 2.1, "Mo(C6H6)2(g)": -1.7}, "left_on_each_nm2": {"cyclo[CCCHCHCHCH]*": 1.7, "Mo(C6H6)*": 0.89, "Mo(cyclo[CCHCHCHCHCH])*": 0.82}, "one_of_its_routes": "Mo(C6H6)2(g) → Mo(C6H6)* + cyclo[CCCHCHCHCH]* + H2(g)", "steps": [{"step": "Mo(C6H6)2(g) → Mo(C6H6)2*", "values": "as above"}, {"step": "Mo(C6H6)2* → Mo(cyclo[CCHCHCHCHCH])(C6H6)* + H*", "values": "as above"}, {"step": "Mo(cyclo[CCHCHCHCHCH])(C6H6)* → Mo(C6H6)* + cyclo[CCHCHCHCHCH]*", "values": "as above"}, {"step": "cyclo[CCHCHCHCHCH]* → cyclo[CCCHCHCHCH]* + H*", "values": "as above"}, {"step": "2 H* → H2*", "values": "as above"}, {"step": "H2* → H2(g)", "values": "as above"}]}, "by_thermodynamics": {"about": "Each reactant's most favourable overall reaction by itself or with the film, whatever its rate, among the calculated solids and this network's gases, by rev-vdW-DF2's free energy at 300 °C.", "Mo(C6H6)2": {"reaction": "22/7 Mo5Si3(s) + Mo(C6H6)2(g) → 33/7 MoSi2(s) + 12 MoC(s) + 6 H2(g)", "electronic energy, and free energy at 200, 300 and 400 °C with each gas at 1 bar, in eV": {"rev-vdW-DF2": [-4.18, -7.85, -8.28, -8.75], "r²SCAN+rVV10": [-3.21, -6.88, -7.31, -7.78], "optB88-vdW": [-3.65, -7.32, -7.76, -8.23], "RPBE": [0.17, -3.5, -3.94, -4.4]}, "agreement": "The functionals agree on the sign at 300 °C, where they differ by up to 4.34 eV, or 64% of its mean size."}, "Si3H8": {"reaction": "3/7 Mo5Si3(s) + Si3H8(g) → 15/7 MoSi2(s) + 4 H2(g)", "electronic energy, and free energy at 200, 300 and 400 °C with each gas at 1 bar, in eV": {"rev-vdW-DF2": [-2.48, -3.83, -4.08, -4.33], "r²SCAN+rVV10": [-2.49, -3.85, -4.09, -4.35], "optB88-vdW": [-1.86, -3.22, -3.46, -3.72], "RPBE": [-1.88, -3.23, -3.48, -3.73]}, "agreement": "The functionals agree on the sign at 300 °C, where they differ by up to 0.63 eV, or 17% of its mean size."}}, "decomposition_in_the_gas": {"method": "Single points in Gaussian bases in our DFT code, on PBE0-D3(BJ) structures, for the single steps that a search with the learned potential OrbMol-v2 found likeliest. Saddles have transition-state theory's rates, and bonds that break without one a ceiling, from rejoining at every collision. The rates are for 10 Pa of the vapour in 100 Pa of N2, and are forward ones alone, so less is lost where the products rejoin. Surfaces, chains and routes of several steps aren't counted, and can be far faster. Against 5 measured rates of silanes' and aluminium alkyls' eliminations at high pressure, the rates were off by a mean factor of 18.1 in ωB97M-V, 19.8 in PBE0-D3(BJ) and 86.0 in r²SCAN-D4. As free-energy barriers, in ωB97M-V, 8 differences between them of over 0.2 eV (0.68 on average) were 29% off, and 100% had the right sign. So ωB97M-V missed our pass mark (tenfold, with differences under 50% off and 85% right in sign). No transition metal's rate was checked, nor the slowing at low pressure. These rates aren't in the simulation.", "Mo(C6H6)2": {"fastest_at_400_°C": "Mo(C6H6)2 → Mo(C6H6) + C6H6", "doubts": ["Some of these results are doubtful; see the notes after them."], "log10 of a ceiling on the calculated channels' forward rate per second at 200, 300 and 400 °C": {"ωB97M-V": [-17.1, -10.8, -6.5], "PBE0-D3(BJ)": [-18.5, -12.0, -7.5], "r²SCAN-D4": [-19.0, -12.4, -7.8], "ωB97M(2)": [-22.4, -15.2, -10.2], "CCSD(T)": [-21.3, -14.3, -9.4]}, "notes_on_the_results": {"doubts": ["ωB97M-V's energy of Mo(C6H6)2 → Mo(C6H6) + C6H6 is 38 kJ/mol below CCSD(T)'s 370 (both electronic), so the main value is unsure."]}}, "Si3H8": {"fastest_at_400_°C": "Si3H8 → SiH3SiH + SiH4", "log10 of a ceiling on the calculated channels' forward rate per second at 200, 300 and 400 °C": {"ωB97M-V": [-6.4, -2.3, 0.6], "PBE0-D3(BJ)": [-8.8, -4.2, -1.2], "r²SCAN-D4": [-8.9, -4.2, -1.1], "ωB97M(2)": [-6.9, -2.7, 0.2], "CCSD(T)": [-7.0, -2.7, 0.2]}}}}, "simulated_growth": {"about": "Simulated every 25 °C. Growth is the metal's atoms a nm² in the last cycle, and counts from 0.15. It's unlimited, as in chemical vapour deposition, if it's over 30 or if a dose of the precursor by itself still deposits over a quarter as much after 200 to 1,900 s of it, on the shared steps, which lack any traps or routes that this cycle's add. That deposit may then still be changing, by tenfold or more. What one reactant deposits otherwise is named at about that share, and etching is a net loss of the metal. Such rates assume an endless supply of gas. Self-limited growth needn't be saturated, since the cycle may clear the residues that stop a reactant by itself. A window is where growth is self-limited, the metal's share of the deposit is within 9 at.% of the film's, the precursor doesn't go on depositing with its residues, and no foreign solid is named. One is named only if it's favoured at the end of every dose (in unlimited growth, of the precursor's), among the elements and the incomplete set of compounds, nearly all binary, that were calculated. The face also has to hold over one atom a nm² of each of its foreign elements, even if only in whole ligands, so a solid may be favoured within a window too. Of several, the one that gains most for each of its atoms is named, though another may be more stable. All four functionals put every checked deposition from a halide, a carbonyl or RuO4 too far uphill, by about half of its enthalpy's mean size, so a lack of growth, or etching, may be false even where they agree.", "doubt": "The precursor's carbon has no sink in the model's main runs, so any that stays shuts the face, and limits the growth by assumption. A lack of deposition by the precursor alone, or a window's upper end, is therefore no sign that it's stable. In the other limit, if its carbon can also become graphite with no barrier, which may be too easy, the precursor alone first goes on depositing at 500 °C in rev-vdW-DF2. Only bare C atoms and chains become graphite, so any other fragments can jam the face, and delay that by over 100 K. ", "rev-vdW-DF2": {"outcomes": {"50 to 100 °C": "no growth of Mo5Si3", "125 to 425 °C": "no growth of Mo5Si3, with solid SiC favoured", "450 to 650 °C": "no growth of Mo5Si3, with solid C favoured"}, "°C": [100, 150, 200, 250, 300, 350, 400], "Mo in a cycle": [0, 0, 0, 0, 0, 0, 0.0069], "Si in a cycle": [0, 0, 0, 0, 0, 0, 0.014], "Mo from the precursor alone, with no sink for its carbon": [0, 0, 0, 0, 0, 0, 0], "Mo from the precursor alone, if its residues can form solids, and its carbon graphite, with no barrier": [0, 0, 0, 0, 0, 0, 0], "still_changing_in_the_last_cycle": "425 °C", "C left in broken ligands by its first dose": [10, 10, 10, 10, 11, 12, 15], "at_400_°C_where_the_cycles_give_no_growth": {"left_on_each_nm2": {"Si*": 18, "cyclo[CCCHCHCHCH]*": 2.8, "Mo(cyclo[CCHCHCHCHCH])*": 0.86, "Mo(C6H6)*": 0.18}, "most_limiting_step": "The face is still slowly filling with C, of which the doses remove less than they bring."}}, "r²SCAN+rVV10": {"outcomes": {"50 to 125 °C": "no growth of Mo5Si3", "150 to 575 °C": "no growth of Mo5Si3, with solid SiC favoured", "600 to 625 °C": "no growth of Mo5Si3, with solid C favoured", "650 °C": "no growth of Mo5Si3, with solid SiC favoured"}, "°C": [100, 150, 200, 250, 300, 350, 400], "Mo in a cycle": [0, 0, 0, 0, 0, 0, 0], "Si in a cycle": [0, 0, 0, 0, 0, 0, 0], "Mo from the precursor alone, with no sink for its carbon": [0, 0, 0, 0, 0, 0, 0], "Mo from the precursor alone, if its residues can form solids, and its carbon graphite, with no barrier": [0, 0, 0, 0, 0, 0, 0], "still_changing_in_the_last_cycle": "475 to 500 °C", "C left in broken ligands by its first dose": [10, 10, 10, 10, 10, 11, 13], "at_400_°C_where_the_cycles_give_no_growth": {"left_on_each_nm2": {"Si*": 18, "cyclo[CCCHCHCHCH]*": 1.8, "Mo(cyclo[CCHCHCHCHCH])*": 1.5, "Mo(C6H6)*": 0.24}, "most_limiting_step": "Mo(cyclo[CCHCHCHCHCH])* → Mo* + cyclo[CCHCHCHCHCH]*, in the dose and purge of Si3H8. Its barrier on the bare face is 2.52 eV. Made ten times faster both ways, it raises the growth a few cycles later from 0.00026 to 0.0022, the most of 2 tried that pile up no residue. Over the last 20 of 200 more cycles the mean growth is 0.0016 with that haste, and 0.00026 without. It makes a bare adatom, which real growth may not need."}}, "optB88-vdW": {"outcomes": {"50 to 100 °C": "no growth of Mo5Si3", "125 to 500 °C": "no growth of Mo5Si3, with solid SiC favoured", "525 to 650 °C": "no growth of Mo5Si3, with solid C favoured"}, "°C": [100, 150, 200, 250, 300, 350, 400], "Mo in a cycle": [0, 0, 0, 0, 0, 0.0072, 0], "Si in a cycle": [0, 0, 0, 0, 0, 0.014, 0], "Mo from the precursor alone, with no sink for its carbon": [0, 0, 0, 0, 0, 0, 0.027], "Mo from the precursor alone, if its residues can form solids, and its carbon graphite, with no barrier": [0, 0, 0, 0, 0, 0, 0.027], "still_changing_in_the_last_cycle": "375 °C", "C left in broken ligands by its first dose": [10, 10, 10, 10, 11, 12, 13], "at_400_°C_where_the_cycles_give_no_growth": {"left_on_each_nm2": {"Si*": 18, "cyclo[CCCHCHCHCH]*": 4.2}, "most_limiting_step": "The face is still slowly filling with C, of which the doses remove less than they bring."}}, "RPBE": {"outcomes": {"50 to 650 °C": "no growth of Mo5Si3"}, "°C": [100, 150, 200, 250, 300, 350, 400], "Mo in a cycle": [0, 0, 0, 0, 0, 0, 0], "Si in a cycle": [0, 0, 0, 0, 0, 0, 0], "Mo from the precursor alone, with no sink for its carbon": [0, 0, 0, 0, 0, 0, 0], "Mo from the precursor alone, if its residues can form solids, and its carbon graphite, with no barrier": [0, 0, 0, 0, 0, 0, 0], "C left in broken ligands by its first dose": [0, 0, 0, 0, 0, 0, 0], "at_400_°C_where_the_cycles_give_no_growth": {"left_on_each_nm2": {"Si*": 18}, "most_limiting_step": "Mo(C6H6)2* → Mo(cyclo[CCHCHCHCHCH])(C6H6)* + H*, in the dose and purge of Mo(C6H6)2. Its barrier on the bare face is 1.42 eV. Made ten times faster both ways, it raises the growth a few cycles later from 4e-08 to 1.3e-07, the most of 14 tried that pile up no residue. Over the last 20 of 200 more cycles the mean growth is 3.9e-07 with that haste, and 4e-08 without."}}, "rev-vdW-DF2, if every adsorbate crowds every other": {"50 to 150 °C": "no growth of Mo5Si3", "175 to 450 °C": "no growth of Mo5Si3, with solid SiC favoured", "475 to 650 °C": "no growth of Mo5Si3, with solid C favoured"}}, "one_simulated_cycle": {"about": "Cycle 100 of rev-vdW-DF2's simulation at 400 °C, on each nm². Only the largest amounts are given.", "doses": [{"dose": "Mo(C6H6)2", "gases_given_off_less_taken_up": {"H2(g)": 0.0073}, "left_after_its_purge": {"Si*": 18, "cyclo[CCCHCHCHCH]*": 2.7, "Mo(cyclo[CCHCHCHCHCH])*": 0.87, "Mo(C6H6)*": 0.17}, "change_in_solids": {}}, {"dose": "Si3H8", "gases_given_off_less_taken_up": {"H2(g)": 0.017}, "left_after_its_purge": {"Si*": 18, "cyclo[CCCHCHCHCH]*": 2.8, "Mo(cyclo[CCHCHCHCHCH])*": 0.86, "Mo(C6H6)*": 0.18}, "change_in_solids": {}}], "atoms_still_piling_up_in_each_cycle": {"C": 0.015}}, "simulated_window_up_to_400_°C": {"rev-vdW-DF2": "none", "r²SCAN+rVV10": "none", "optB88-vdW": "none", "RPBE": "none", "agreement": "No functional has one.", "rev-vdW-DF2, if every adsorbate crowds every other": "none"}}